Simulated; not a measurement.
{"formula": "AuSc7S5", "space_group": "Cmcm", "property": "plasma frequency and Fermi velocity", "method": {"name": "r²SCAN", "program": "The DFT code and BoltzTraP2 26.3.1", "known_error": "In our tests on 28 metals, its plasma frequencies missed the measured ones by 13% in the median and were mostly too high, most of all in the magnets Fe and FeSn, at 1.7 and 2.6 times the measured."}, "notes": ["BoltzTraP2 interpolated the bands from 603 irreducible k-points. The sums over the Fermi surface are at 300 K, without spin–orbit coupling. The plasma frequency is Drude's, unscreened. All electrons are taken to have one mean free path λ, which isn't calculated. Correlations that make electrons heavier are left out."], "values": {"plasma_frequency_eV": 2.94, "rms_fermi_velocity_1e5_m_per_s": 3.4, "resistivity_times_mean_free_path_1e-16_ohm_m2": 20.7, "lowest_plasma_frequency_eV": 2.05, "highest_plasma_frequency_eV": 3.72, "resistivity_times_mean_free_path_along_best_axis_1e-16_ohm_m2": 13.7, "resistivity_times_mean_free_path_along_worst_axis_1e-16_ohm_m2": 35.8}, "structure": {"cell": {"a": 3.657, "b": 12.12, "c": 21.986}, "sites": [["Au", "4c", 0, 0.1993, 0.25], ["Sc", "4c", 0, 0.5241, 0.25], ["Sc", "8f", 0, 0.0901, 0.1102], ["Sc", "8f", 0, 0.1849, 0.6766], ["Sc", "8f", 0, 0.3618, 0.0363], ["S", "4a", 0, 0, 0], ["S", "8f", 0, 0.2752, 0.5716], ["S", "8f", 0, 0.4519, 0.1412]], "relaxed_in": "r²SCAN", "starting_structure": "a calculated one from the Alexandria database"}, "ground_state": {"method": "r²SCAN", "program": "dft", "energy_above_hull_meV_per_atom": 5, "magnetic_order": "none"}, "notes_on_the_results": {"notes": ["The plasma frequency is 3.72 eV along a, 2.81 along b and 2.05 along c, with a root mean square of 2.94. On their own k-mesh, these sums have 0.54 states per eV and atom at the Fermi level.", "The resistivity times λ is 13.7 × 10⁻¹⁶ Ω m² along a, 22.7 along b and 35.8 along c, with a harmonic mean of 20.7."]}, "run_times": {"this_property": ["r²SCAN single point with band energies, 7 runs (26 atoms, 96 k-points): from 23 s (bands at 54 k-points) to 1.8 min (bands at 603 k-points) on 16 vCPUs (AMD EPYC), summing to 7.4 min.", "BoltzTraP2, band interpolation and Boltzmann transport, 4 runs (26 atoms, 14 bands): from 3 s (54 irreducible k-points) to 4 s (603 irreducible k-points) on 4 vCPUs, summing to 14 s.", "Together these used 2.0 vCPU-hours."]}}